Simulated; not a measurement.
{"film": "hydrogenated amorphous carbon (a-C:H) with 36% H", "guest": "Hf", "method": "Plane-wave PAW DFT in our DFT code, at Γ, in fixed periodic cells with one added atom of the guest. Many starts were proposed by a learned potential, and r²SCAN found every structure here, with a cutoff of 330 eV, coarse grids and a held total spin. Energies are single points at those structures, with a free spin and the program's search for lower electronic states, in r²SCAN, r²SCAN+rVV10 and PBEsol at 570 eV, and in HSE06 and DD-PBE0 at 510 eV. (The cutoffs are smooth, and the program's warnings quote their upper ends, 10% higher.) Another method may prefer another site, spin or path than r²SCAN's. DD-PBE0 is PBE0 with 1/ε∞ of exact exchange, here 0.27. A full shell with a wide gap was tested for a magnetic state only in r²SCAN. There is no spin–orbit coupling, and no thermal or zero-point term. A cell's highest filled and lowest empty Kohn–Sham levels are given where they lie at the guest, shifted for its images, which can put them outside the gap.", "cells": "The film is modelled by 5 periodic cells, with no surface, which were chosen from 12 for a low energy and a wide gap. Each was built from chosen groups, with no dangling bond, by Wooten, Winer and Weaire's bond switching on our own rough springs, at a chosen 1.75 g/cm³, so its chemistry is assumed, and a deposited film has more defects. The learned potential PET-MAD-S 1.6 then relaxed each, with or without a brief anneal, and kept whichever of 20 or more local disturbances lowered it, and r²SCAN+rVV10 relaxed it to zero stress. This record uses 2 of them.", "check_against_measurements": "We found no measured energy of solution or charge level to check these against. Ten ions' bonds in silica, two silicate glasses and As₂Se₃ were a mean of 3.7% from those in X-ray absorption, and mostly too long, which missed our mark of 3%. The measured ions have compensating charges nearby, which these lack, and six are in a glass of another composition.", "known_errors": "Cells scatter by a median 0.14 eV, and in 10 trials another seed's first search moved the stablest energy by a mean of 0.15 eV (each about 6% of a typical one), and at worst by 0.65 eV. In cells four times as large, 9 energies at charge +1 moved by a mean of 0.02 eV (about 1%), 16 at +2 by 0.10 eV (2%), and 10 at higher charges by 0.25 eV (5%), and at worst by 0.53 eV. About a tenth of charged sites have a potential that is centred away from the guest, and can be further off. VASP's r²SCAN, at the same structures, differed from 21 energies of solution by a mean of 0.04 eV (1.5%). A search twice as hard found a site over 0.1 eV lower for 16 of 81 charges, and ended that much higher for 3. Real films have rarer and deeper sites, and other defects, than a few small cells do, and their density may differ.", "film_alone": {"atoms_in_a_cell": {"C": 96, "H": 54}, "density_g_per_cm3": 1.75, "r²SCAN_permittivity_at_Γ_as_a_median_of_three_cells": {"static": 3.82, "optical": 3.73}, "gap_at_Γ_eV": {"r²SCAN": 2.42, "r²SCAN+rVV10": 2.41, "PBEsol": 2.22, "HSE06": 3.15, "DD-PBE0": 4.03}}, "definitions": "An energy of solution is that of moving one atom from its own crystal (hcp Hf, relaxed in each semilocal method on a dense mesh), or from the vacuum, to the lowest site found in a cell. Any electrons go to or from the middle of that method's gap. A real contact sets another Fermi level, and each eV higher adds the charge × 1 eV, so a negative energy needn't mean that the metal dissolves. A charge is the whole cell's, and needn't be the guest's oxidation state. Its images are corrected by Kumagai and Oba's scheme. Charges from 0 to +2 were tried. A learned potential relaxed over 100 starts in a cell, in its voids and its bonds, and at each charge r²SCAN relaxed the lowest few and some others. The guest replaces no atom, so a slow reaction with the film could end lower. A charge has values only if r²SCAN leaves no loose electron, hole or spin in the film in at least half of the cells, though the film's own bonds may take up or give a pair of electrons. A level under 0 or over the gap lies in a band. Two of the film's atoms count as bonded up to 0.33 Å over their covalent radii's sum, unless both are Si, Ge, B or P and they share two or more N, O or C neighbours. A bond is listed as broken or made only if their distance also changes by over 0.5 Å, and a metal's contacts with metals, Si or Ge aren't listed.", "stablest_charge_at_mid-gap": {"r²SCAN": "0", "r²SCAN+rVV10": "0", "PBEsol": "0", "HSE06": "0", "DD-PBE0": "0"}, "its_mean_energy_of_solution_eV": {"from_its_crystal": {"r²SCAN": 0.62, "r²SCAN+rVV10": 0.5, "PBEsol": 0.91}, "from_the_free_atom": {"r²SCAN": -5.74, "r²SCAN+rVV10": -6.19, "PBEsol": -6.15, "HSE06": -4.89, "DD-PBE0": -4.84}}, "references'_moments_μB": {"the_free_atom": 2.0}, "mean_charge_levels_over_the_valence_edge_eV": {"r²SCAN": {"+2/0": -0.35}, "r²SCAN+rVV10": {"+2/0": -0.35}, "PBEsol": {"+2/0": -0.17}, "HSE06": {"+2/0": 0.19}, "DD-PBE0": {"+2/0": 0.63}}, "methods_agree_on": {"the_stablest_charge": true, "the_sign_from_its_crystal": true, "the_sign_from_the_free_atom": true}, "by_charge": {"0": {"mean_from_its_crystal_eV": {"r²SCAN": 0.62, "r²SCAN+rVV10": 0.5, "PBEsol": 0.91}, "mean_from_the_free_atom_eV": {"r²SCAN": -5.74, "r²SCAN+rVV10": -6.19, "PBEsol": -6.15, "HSE06": -4.89, "DD-PBE0": -4.84}, "r²SCAN_lowest_sites": {"cell 1": {"from_its_crystal_eV": 0.85, "the_same_in_VASP_6.6.1_eV": 0.83, "film's_bonds_changed": {"broken": {"C–C": 3}}, "neighbours_Å": "C 2.09, C 2.21, C 2.26, C 2.28, H 2.33", "guest's_Bader_charge_e": 2.11, "cell's_moment_μB": 0, "lowest_empty_level": {"over_the_film's_valence_edge_eV": 2.26, "share_on_the_guest": 0.3}, "atoms_within_3.6_Å_of_the_guest_xyz": "C -0.28 -2.07 0.04; C -2.04 -0.38 0.75; C -0.06 0.54 -2.19; C 1.22 -0.08 1.93; H 1.63 1.65 0.19; C -1.43 -1.74 0.75; H -2.38 -0.02 -0.24; C 2.35 0.83 0.00; C 2.34 -0.10 1.02; H -1.10 0.25 -2.42; H 0.94 0.83 2.45; C 0.13 1.98 -2.06; H -1.57 2.33 -0.85; H 0.61 0.05 -2.89; H 2.43 -1.56 -0.91; C -0.68 2.76 -1.31; C 1.24 -1.36 2.61; C 0.50 -3.26 0.11; H -1.11 -0.09 3.18"}, "cell 2": {"from_its_crystal_eV": 0.38, "film's_bonds_changed": {"broken": {"C–C": 2, "C–H": 1}, "made": {"C–H": 1}}, "neighbours_Å": "C 2.22, H 2.28, C 2.29, C 2.30, C 2.30, C 2.37, C 2.38, C 2.42", "guest's_Bader_charge_e": 1.93, "cell's_moment_μB": 0.0, "guest's_Hirshfeld_moment_μB": 0.07, "atoms_within_3.6_Å_of_the_guest_xyz": "C -0.37 2.18 -0.24; H 1.10 -1.85 0.74; C 0.05 1.70 -1.53; C -2.14 -0.49 -0.67; C 0.27 -0.54 2.22; C -1.35 -0.95 -1.70; C -0.33 -1.90 -1.40; C 1.23 0.50 2.03; C 0.85 2.22 0.56; H -2.19 -1.17 0.17; C -1.55 1.88 0.49; C 1.45 1.40 -1.45; C 0.50 -1.96 1.68; C -1.04 -0.14 2.52; H -0.59 1.62 -2.39; H 2.91 -0.47 -0.75; C 0.96 2.04 2.08; C -0.84 -2.68 1.23; H -1.39 -0.51 -2.70; C 2.01 2.35 -0.40; H 1.08 -0.41 -2.90; C -0.80 -3.04 -0.35; H -1.09 0.83 2.96; H 2.00 1.17 -2.35; C -2.22 -0.89 2.42; C -3.33 0.40 -0.71; C 2.69 0.27 2.11; C -3.00 1.79 -0.02; C -2.13 -2.11 1.81; C -1.52 2.69 1.76; C 0.30 -2.33 -2.70"}}}, "+2": {"mean_from_its_crystal_eV": {"r²SCAN+rVV10": 3.59, "PBEsol": 3.48}, "mean_from_the_free_atom_eV": {"r²SCAN+rVV10": -3.09, "PBEsol": -3.58, "HSE06": -2.11, "DD-PBE0": -2.08}, "r²SCAN_lowest_sites": {"cell 1": {"the_same_in_VASP_6.6.1_eV": 4.36, "charge_correction_in_that_eV": 1.87, "film's_bonds_changed": {"broken": {"C–C": 1}}, "neighbours_Å": "C 2.23, C 2.25, C 2.25, C 2.29, C 2.34, C 2.35, C 2.40", "guest's_Bader_charge_e": 2.1, "cell's_moment_μB": 0, "lowest_empty_level": {"over_the_film's_valence_edge_eV": -0.95, "share_on_the_guest": 0.37}, "atoms_within_3.6_Å_of_the_guest_xyz": "C -0.01 -0.36 2.20; C -1.46 -0.63 -1.59; C 1.08 -0.93 -1.75; C 1.10 1.35 -1.49; C 0.77 -1.44 1.68; C 0.44 -2.23 0.58; C 1.89 0.19 -1.46; C -0.20 -0.46 -2.48; C -2.08 0.62 -1.39; C -0.98 -2.38 0.12; H -1.08 -0.58 2.28; C -1.77 -1.89 -0.88; C -0.03 1.11 -2.56; C -1.37 1.61 -2.16; H 1.49 2.34 -1.29; H 1.80 -1.50 2.01; C -3.13 1.07 -0.53; H 3.35 -0.53 -0.10; H -0.98 3.25 0.54; C 3.32 -0.04 -1.08; H -1.51 1.44 2.80; C 0.62 0.17 3.45; H -1.48 -3.16 0.68; H -3.57 0.40 0.20"}, "cell 2": {"from_its_crystal_eV": 3.08, "charge_correction_in_that_eV": 1.92, "film's_bonds_changed": {"broken": {"C–H": 1}, "made": {"C–H": 1}}, "neighbours_Å": "H 1.98, H 2.09, C 2.18, C 2.20, C 2.32, C 2.33, C 2.42, H 2.42, C 2.48", "guest's_Bader_charge_e": 2.08, "cell's_moment_μB": 0, "lowest_empty_level": {"over_the_film's_valence_edge_eV": -1.0, "share_on_the_guest": 0.15}, "atoms_within_3.6_Å_of_the_guest_xyz": "H -0.23 -1.95 -0.22; H 1.98 -0.33 -0.58; C 0.30 1.77 -1.25; C -1.91 -0.63 -0.89; C 0.09 0.59 2.24; C -0.96 -0.42 2.09; C -1.11 1.82 -1.08; C -1.42 1.93 0.30; H 0.10 -0.39 -2.39; C -1.23 -1.98 -0.82; C -0.24 2.25 1.00; C 0.89 2.50 -0.01; C 2.74 -0.26 0.24; C -2.45 0.08 1.56; C -0.79 -1.83 2.16; C 2.51 0.75 1.33; H -2.21 -0.41 -1.92; C 1.55 0.33 2.49; H 0.75 1.86 -2.22; C -2.99 -0.48 0.14; H -1.84 1.75 -1.88; C 0.29 -1.39 -2.83; H 2.84 -1.27 0.65; C 2.21 2.20 0.78; C -0.14 2.10 2.50; C -2.61 1.61 1.18; C -0.75 -2.33 -2.23; H 1.75 -0.71 2.76; C 1.75 -1.70 -2.44"}}}}, "charges_with_no_value": {"+1": "In r²SCAN a hole lies in the film, or in a new bond between its anions, in most or all of the cells."}, "doubts": ["Some of these results are doubtful; see the notes after them."], "notes_on_the_results": {"doubts": ["No lower charge than the stablest was tried.", "At charge 0 in cell 2, the state in r²SCAN, r²SCAN+rVV10, PBEsol, HSE06 and DD-PBE0 has a moment of about 0 μB, but the structure was found with 2.", "At charge 0 in cell 2, the charge may only just stay at the guest, as it didn't in the search's first look, which can have been at another site."]}, "run_times": ["relaxations with a learned potential, and not DFT, 12 runs (151 atoms): 4 to 24 s each on one shared H100.", "relaxations at each charge, in r²SCAN at the searches' cutoff, in our DFT code, 2 runs (151 atoms): 123 to 141 s each on one H100.", "single points in r²SCAN, then r²SCAN+rVV10, then PBEsol, with the search for lower states, in our DFT code, 8 runs (150 to 151 atoms): 64 to 365 s each on 8 vCPUs (AMD EPYC, AMD EPYC 9755).", "single points in HSE06, then DD-PBE0, with the search for lower states, in our DFT code, 2 runs (150 atoms): 14 s each on one H200.", "relaxations at each charge, in r²SCAN at the searches' cutoff, in our DFT code (151 atoms): 854 s on 4 vCPUs (AMD EPYC 9755).", "single points in HSE06, then DD-PBE0, with the search for lower states, in our DFT code, 6 runs (151 atoms): 22 to 33 s each on one H100.", "relaxations of the film with the guest taken out, in r²SCAN at the searches' cutoff, in our DFT code, 2 runs (150 atoms): 192 to 300 s each on 4 vCPUs (AMD EPYC 9755).", "single points in r²SCAN, with the search for lower states, in our DFT code (150 atoms): 393 s on 8 vCPUs (AMD EPYC 9755).", "the free atom in r²SCAN, in our DFT code (1 atoms): 132 s on 8 vCPUs (AMD EPYC).", "the free atom in r²SCAN+rVV10, in our DFT code (1 atoms): 177 s on 8 vCPUs (AMD EPYC).", "the free atom in PBEsol, in our DFT code (1 atoms): 54 s on 8 vCPUs (AMD EPYC).", "the free atom in HSE06, in our DFT code (1 atoms): 108 s on 8 vCPUs (AMD EPYC).", "the free atom in DD-PBE0, in our DFT code (1 atoms): 185 s on 8 vCPUs (AMD EPYC 9755).", "the guest's own crystal, relaxed in r²SCAN, in our DFT code (2 atoms): 23 s on 8 vCPUs (AMD EPYC).", "the guest's own crystal, relaxed in r²SCAN+rVV10, in our DFT code (2 atoms): 26 s on 8 vCPUs (AMD EPYC).", "the guest's own crystal, relaxed in PBEsol, in our DFT code (2 atoms): 13 s on 8 vCPUs (AMD EPYC)."]}